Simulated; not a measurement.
{"formula": "GeP3", "space_group": "R-3m", "property": "relaxed structure and formation energy", "method": {"name": "r²SCAN", "program": "dft", "known_error": "On layered and molecular crystals in our tests, it missed measured formation enthalpies by 0.09 eV per atom on average, and without dispersion forces made volumes 4% too large. Its competing phases and elements may have used any of our builds. Put on one zero, their energies agreed within 0.13 meV per atom in nine of ten, but about one magnetic run in fifty ended in another state."}, "notes": ["A learned potential took the relaxation's first steps, and DFT finished it. No distortion of lower symmetry was looked for, except any that an order of spins or orbitals brings, so the crystal may be unstable against one.", "The hull is built from a list of measured and predicted phases of these elements, in the same method. Most of those were relaxed by a learned potential and then loosely by DFT, which in a few left the potential's cell as it was.", "The states at the Fermi level are averaged over about 0.1 eV.", "The formation energy is relative to diamond Ge and black P (measured enthalpies usually start from red P or else from white P, which lies higher).", "Our list of phases has no other structure of this formula, so none was compared."], "structure": {"cell": {"a": 7.065, "c": 10.093}, "sites": [["Ge", "6c", 0, 0, 0.2362], ["P", "18h", 0.1589, 0.8411, 0.5526]], "relaxed_in": "r²SCAN", "before_relaxation": {"source": "a measured one from the Crystallography Open Database", "space_group": "R-3m", "cell": {"a": 7.05, "c": 9.932}, "sites": [["Ge", "6c", 0, 0, 0.231], ["P", "18h", 0.1517, 0.8483, 0.5513]]}}, "values": {"formation_energy_eV_per_atom": 0.028, "energy_above_hull_meV_per_atom": 50, "cohesive_energy_eV_per_atom": 3.48, "band_gap_eV": 0.0, "states_at_fermi_level_per_eV_per_atom": 0.2, "unenhanced_sommerfeld_coefficient_mJ_per_K2_per_mol_of_atoms": 0.47, "density_g_per_cm3": 3.78, "volume_Å3_per_atom": 18.18, "magnetic_order": "none", "dimensions_of_bonding": 2, "is_polar": false, "nearest_neighbours_Å": {"P–P": 2.22, "Ge–P": 2.46}, "neighbours": {"Ge": "6 P (3 at 2.46 and 3 at 2.89 Å)", "P": "2 P at 2.22 Å (99° apart) and 2 Ge at 2.46 and 2.89 Å"}, "lowest_mixture_of_other_formulas": [{"formula": "GeP", "space_group": "C2/m", "share_of_atoms": 0.5, "formation_energy_eV_per_atom": -0.024, "structure_is_from": "the Materials Project"}, {"formula": "P", "space_group": "P2/c", "share_of_atoms": 0.5, "formation_energy_eV_per_atom": -0.02, "lies_below_the_elements_reference": true}], "energy_above_that_mixture_meV_per_atom": 50}, "measured": ["Measured at an unlisted temperature: a = 7.050 Å and c = 9.932 Å (Gullman and Olofsson, Journal of Solid State Chemistry 5, 441, 1972; COD 1527464). The relaxed volume is 2.0% larger. In the measured cell, the relaxed fractional coordinates put every atom within 0.09 Å of its measured place. One P atom's 2 nearest P in the measured crystal lie at a mean of 2.11 Å, and in the relaxed one the same atoms lie at a mean of 2.22 Å. Either the calculation or the measurement may be at fault, since published coordinates are often much less sure than the cell.", "Measured: volume 17.81 Å³/atom (diffraction)."], "notes_on_the_results": {"notes": ["Through its 6 P, Ge shares corners with 6 Ge (Ge–P–Ge 162°).", "The strongest bonds, judged by their lengths, form layers, and the shortest contact between those is Ge–P at 2.89 Å. The longer bonds between the layers would make it count as three-dimensional if all were about 0.1 Å shorter, so calling it layered says little about how firmly the layers hold.", "The relaxed crystal is itself among the listed phases, one from the Materials Project, and the Materials Project or the COD lists a sample in its space group.", "No moments survive from a start with parallel spins."]}, "run_times": {"relaxation_and_ground_state": ["r²SCAN single point, 3 runs (8 atoms): from 6 s (256 k-points, light settings) to 12 s (80 k-points, spin-polarised) on 4 vCPUs, summing to 25 s.", "r²SCAN relaxation, 2 runs (8 atoms): 11 s (7×7×7 k-mesh, 10 steps) and 20 s (720 k-points, 7 steps) on 4 vCPUs.", "r²SCAN single point with band energies (8 atoms, 400 k-points, bands at 182 k-points): 15 s on 4 vCPUs (Intel Xeon 6975P-C).", "Together these used 4.7 vCPU-minutes."]}}